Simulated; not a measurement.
{"formula": "K2S", "space_group": "Fm-3m", "property": "an insulator's gap by GW with its levels iterated, and r²SCAN's screening held", "method": {"name": "evGW₀, starting from the crystal as relaxed in r²SCAN+rVV10", "program": "VASP 6.6.1; our DFT code", "as_run": ["evGW₀, by VASP on top of our DFT code's G₀W₀, on the structure that r²SCAN+rVV10 relaxed in our DFT code, without spin–orbit coupling or phonons. The levels in G are iterated, while the orbitals and the screening stay r²SCAN's."], "by_quantity": ["band gap, least direct gap: evGW₀"], "in_general": "The quasiparticle levels are put back into the Green's function until they reproduce themselves, while the orbitals and the screening stay r²SCAN's. That suits s and p semiconductors, and fails where r²SCAN's bands are poor. Spin–orbit coupling and phonons are left out. On nine simple solids it missed measured gaps, with phonons' effect removed, by 0.1 eV on average and 0.4 at worst. Our DFT code calculates the first step and VASP the further cycles. Our own scripts extrapolate the first step in plane waves and k-points, add the cycles' change, and interpolate onto denser bands."}, "notes": ["evGW₀, by VASP on top of our DFT code's G₀W₀, on the structure that r²SCAN+rVV10 relaxed in our DFT code, without spin–orbit coupling or phonons. The levels in G are iterated, while the orbitals and the screening stay r²SCAN's."], "structure": {"cell": {"a": 7.358}, "sites": [["K", "8c", 0.25, 0.25, 0.25], ["S", "4a", 0, 0, 0]], "relaxed_in": "r²SCAN+rVV10", "starting_structure": "a measured one from the Crystallography Open Database"}, "values": {"band_gap_by_evGW₀_in_eV": 4.65, "least_direct_gap_by_evGW₀_in_eV": 4.83}, "notes_on_the_results": {"notes": ["Band gap by evGW₀: 4.65 eV, indirect, from X to Γ. The least direct gap is 4.83 eV, at Γ.", "Between the two edge states r²SCAN gives a gap of 2.80 eV, one step of GW from it gives 4.37 and evGW₀ gives 4.65.", "One step keeps only the share Z of the correction, 0.76 at the top and 0.84 at the bottom, and iterating the levels restores part of the rest.", "Convergence: the first step is our DFT code's, extrapolated in its k-mesh and basis, with a remainder that is fitted to higher cutoffs in small cells. What the cycles add to it is VASP's, on 27 k-points with the screening cut off at 100 eV. The numerical error is about ±0.08 eV, its largest part from the first step's extrapolations."], "on_the_method": {"caveats": ["The numerical error is about ±0.08 eV, its largest part from the first step's extrapolations."], "uncertainty_of_the_calculation": {"band gap": "0.08 eV"}}}, "run_times": {"this_calculation": ["Our DFT code, G₀W₀@r²SCAN quasiparticle energies with their ground state, 6 runs (3 atoms): from 3 s (2×2×2 k-mesh, 238 bands, 100 eV screening cutoff) to 4.0 min (2×2×2 k-mesh, 1,821 bands, 400 eV screening cutoff) on 4 vCPUs (AMD EPYC), summing to 5.3 min.", "Our DFT code, r²SCAN+rVV10 single point with band energies (3 atoms, 5×5×5 k-mesh, bands at 3 k-points): 2 s on 4 vCPUs (AMD EPYC)."]}}